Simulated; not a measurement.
{"formula": "Bi3CuO6", "space_group": "P2/m", "property": "surface energy and band edges", "of": {"face": "(1 0 0)", "termination": "half a plane of O, with Bi at 0.50 Å beneath it as cut"}, "method": {"name": "r²SCAN on a slab", "program": "dft"}, "notes": ["The cut leaves half of one plane on each side, and a face that ends in a whole plane can have very different values.", "The slab is bare and stoichiometric. A learned potential (PET-OMat) chose its cut and starting positions, from which r²SCAN relaxed it, with its middle held.", "The values leave out spin–orbit coupling.", "The remaining notes are on the crystal's structure and ground state.", "r²SCAN binds monovalent Cu in oxides too weakly against divalent Cu and the metal, by about 0.1 eV for each Cu atom in our test against measurement. So it makes Cu₂O unstable against CuO and Cu, though the real one is stable.", "r²SCAN puts Cu's and Ag's filled d levels too high, so such a compound's gap is typically 0.8 to 1.5 eV too narrow, and can close."], "caution": "Some of these results are doubtful; see the notes after them.", "values": {"surface_energy_J_per_m2": null, "ionisation_energy_eV": null, "electron_affinity_eV": null}, "structure": {"cell": {"a": 3.979, "b": 5.561, "c": 6.758, "beta": 102.42}, "sites": [["Bi", "1a", 0, 0, 0], ["Bi", "2n", 0.3716, 0.5, 0.7267], ["Cu", "1c", 0, 0, 0.5], ["O", "2j", 0.5, 0.2643, 0], ["O", "4o", 0.0799, 0.233, 0.3221]], "relaxed_in": "r²SCAN", "starting_structure": "a calculated one, made by putting other elements into a structure from the Materials Project or the Crystallography Open Database and relaxing it with the learned potential PET-OMat", "slab": {"atoms": 100, "thickness_A": 19.4, "surface_cell": {"a": 5.56, "b": 13.52, "gamma": 90.0}}}, "ground_state": {"method": "r²SCAN", "program": "dft", "energy_above_hull_meV_per_atom": 56, "magnetic_order": "none"}, "notes_on_the_results": {"notes": ["More than 3.5 Å below the face, neighbouring atoms move 1.2 Å against each other as the slab relaxes, so it may no longer be a piece of this crystal. So its figures are unreliable, and none is given as a value.", "The cut breaks 10.6 Bi–O (2.23 to 2.47 Å) bonds per nm², besides 10.6 Bi–O (2.72 Å) contacts, for the two new faces together.", "The remaining notes are on the crystal's structure and ground state.", "The crystal's relaxation began in space group P-1 with 10 atoms in the primitive cell, and ended within 0.03 Å of the higher symmetry of space group P2/m."], "on_the_method": {"known_error": "None applies, since it gives no value."}}, "run_times": {"this_property": ["The learned potential PET-OMat, first guess at the structure, which DFT may not use (10 atoms): 10 s on 4 vCPUs (AMD EPYC).", "The learned potential PET-OMat, screening and relaxations of candidate slabs, 3 runs (at most 128 atoms): from 55 s (1 face) to 6.3 min (13 faces) on 16 vCPUs, summing to 8.9 min.", "r²SCAN relaxation in a fixed cell, 5 runs (cell with vacuum): from 39 s (40 atoms, 16 k-points, 8 steps) to 3.3 min (100 atoms, 8 k-points, 13 steps) on 16 vCPUs (AMD EPYC), summing to 7.4 min.", "r²SCAN single point, 9 runs: from 9 s (10 atoms, 275 k-points) to 86 s (100 atoms, 18 k-points, cell with vacuum) on 16 vCPUs (AMD EPYC), summing to 4.8 min.", "r²SCAN single point with band energies, 2 runs (cell with vacuum): 90 s (60 atoms, 25 k-points, bands at 20 k-points) and 3.4 min (100 atoms, 18 k-points, bands at 22 k-points) on 16 vCPUs (AMD EPYC).", "r²SCAN single point with band energies, 2 runs (10 atoms, bands at 1 k-point): 12 s (108 k-points) and 13 s (128 k-points) on 4 vCPUs (AMD EPYC).", "HSE06 single point with band energies (10 atoms, 108 k-points, bands at 7 k-points): 37 s on 16 vCPUs (AMD EPYC).", "HSE06 single point (40 atoms, 9 k-points, cell with vacuum): 20 min on 16 vCPUs (AMD EPYC).", "Together these used 13 vCPU-hours.", "These runs were for 3 cuts of its faces together."]}}